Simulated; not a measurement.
{"formula": "RbFeS2", "space_group": "C2/c", "property": "lattice thermal conductivity", "of": {"temperature_K": 600}, "method": {"name": "the phonons' Boltzmann equation with three-phonon, four-phonon and isotope scattering but none by spins, and wave-like tunnelling between branches, on forces from r²SCAN+rVV10", "program": "The DFT code, phono3py 4.13 and FourPhonon 1.3, with our own scripts for the force constants", "known_error": "In our test of r²SCAN near 300 K on 7 crystals with such strongly damped phonons, it was typically a factor of 1.4 from the measured value, and mostly too low. None of those was a metal or a magnet, or held hydrogen."}, "notes": ["The crystal is taken as perfectly ordered, and any mixing of its elements on one kind of site, as in a solid solution, would usually lower the conductivity, and greatly if their masses differ widely.", "The conductivity is a mean over directions, for the perfect lattice as it is at 0 K, whether or not that survives to this temperature.", "The force constants were fitted to the forces in 178 randomly displaced supercells, with Born charges found by perturbation theory with PBEsol+U, on the crystal as relaxed in that, with a U of 3.5 eV on Fe.", "The forces are those of the antiferromagnetic state that was calculated, at 0 K. Heat that the spins carry is left out, and so is their scattering of phonons. That scattering would lower the lattice's part, above all where the spins are disordered. In our test at 300 K, MnF₂, MnO and MnTe, and NiO and Fe₂O₃ with a U, came out at 0.7 to 1.4 times their measured conductivities, but Cr₂O₃ at 3.4 times.", "The strongest bonds set the cubic forces' share, which says little of a loosely held atom.", "The carriers' medians are weighted by the heat that each mode carries, and that of the free path needn't be the product of the other two. These medians follow whichever modes still carry the heat, so more scattering can raise them.", "The carriers' speed along a direction is only its part that way, and the figures that name no direction are of the mean.", "Branches are counted from the lowest at each wavevector.", "The phonons' mesh has 1,170 wavevectors, and a listed mode's share of the heat is that of all its equivalent wavevectors together. The modes nearest Γ also stand for the longer waves that the mesh misses, so their shares, and those of the lowest frequencies, depend on the mesh. The four-phonon rates are sampled at random, so the lifetime and share of a mode that is scattered mostly that way can be far off.", "Tunnelling between branches is in the conductivity, and is left out of the shares of the heat and of the medians.", "The heat capacity and the diffusivity too are the vibrations' alone.", "Wavevectors q are in the reciprocal axes of the conventional cell. After ≡ comes the shortest equivalent one.", "The remaining notes are on the crystal's structure and ground state.", "Without a U, the gap in r²SCAN+rVV10 of a compound with moments on an open d shell can be several times too narrow.", "r²SCAN+rVV10 can choose the wrong magnetic order, or give one to a crystal that really has none."], "caution": "Some of these results are doubtful; see the notes after them.", "structure": {"cell": {"a": 7.14, "b": 11.604, "c": 5.44, "beta": 112.36}, "sites": [["Rb", "4e", 0, 0.1442, 0.25], ["Fe", "4e", 0, 0.5026, 0.25], ["S", "8f", 0.191, 0.3935, 0.0997]], "relaxed_in": "r²SCAN+rVV10", "starting_structure": "a calculated one from the Materials Project"}, "values": {"conductivity_W_per_m_K": 1.0, "conductivity_by_axis_W_per_m_K": {"a": 0.75, "b": 0.44, "c": 2.0}, "principal_conductivities_W_per_m_K": [0.44, 0.57, 2.0], "isotopically_pure_conductivity_W_per_m_K": 1.0, "conductivity_in_100_nm_grains_W_per_m_K": 0.95, "conductivity_by_axis_within_one_100_nm_grain_W_per_m_K": {"a": 0.69, "b": 0.41, "c": 1.9}, "frequency_below_which_heat_is_carried_in_100_nm_grains_cm-1": {"50%": 62, "90%": 216}, "percent_of_heat_by_the_lowest_three_branches_in_100_nm_grains": 50, "lattice_thermal_diffusivity_mm2_per_s": 0.65, "isochoric_heat_capacity_MJ_per_m3_K": 1.55, "heat_carriers": {"median_free_path_nm": 3.2, "median_speed_km_per_s": 2.2, "median_lifetime_ps": 1.5, "percent_of_heat_capacity_that_carries_half_the_heat": 4.5}, "heat_carriers_along_the_best_direction": {"median_speed_km_per_s": 2.1, "median_lifetime_ps": 0.94, "percent_of_heat_capacity_that_carries_half_the_heat": 4.3}, "heat_carriers_along_the_worst_direction": {"median_speed_km_per_s": 1.4, "median_lifetime_ps": 3.2, "percent_of_heat_capacity_that_carries_half_the_heat": 0.55}, "frequency_below_which_heat_is_carried_cm-1": {"50%": 55, "90%": 205}, "percent_of_heat_by_frequency_cm-1": {"0 to 50": 46, "50 to 100": 15, "100 to 150": 14, "150 to 200": 12, "200 to 250": 8, "250 to 300": 1, "over 300": 5}, "percent_of_heat_by_branch": {"1": 20, "2": 15, "3": 18, "4": 2, "5": 1, "6": 1, "7 to 24": 44}, "modes_that_carry_the_most_heat": [{"branch": 3, "at": "q = (0, 1/5, 1/13)", "equivalent_wavevectors": 4, "frequency_cm-1": 25, "speed_km_per_s": 4.1, "lifetime_ps": 8.0, "percent_of_heat": 1.7}, {"branch": 3, "at": "q = (1/9, 0, 0)", "equivalent_wavevectors": 2, "frequency_cm-1": 17, "speed_km_per_s": 3.0, "lifetime_ps": 24, "percent_of_heat": 1.6}, {"branch": 3, "at": "q = (0, 0, 1/13)", "equivalent_wavevectors": 2, "frequency_cm-1": 23, "speed_km_per_s": 4.5, "lifetime_ps": 9.2, "percent_of_heat": 1.2}, {"branch": 3, "at": "q = (0, 1/5, 0)", "equivalent_wavevectors": 2, "frequency_cm-1": 18, "speed_km_per_s": 3.2, "lifetime_ps": 10, "percent_of_heat": 0.9}, {"branch": 3, "at": "q = (1/9, 0, −1/13)", "equivalent_wavevectors": 2, "frequency_cm-1": 25, "speed_km_per_s": 4.3, "lifetime_ps": 6.0, "percent_of_heat": 0.8}, {"branch": 3, "at": "q = (1/9, 1/5, 0)", "equivalent_wavevectors": 4, "frequency_cm-1": 25, "speed_km_per_s": 3.1, "lifetime_ps": 5.8, "percent_of_heat": 0.7}, {"branch": 3, "at": "q = (1/9, 1/5, −1/13)", "equivalent_wavevectors": 4, "frequency_cm-1": 30, "speed_km_per_s": 3.7, "lifetime_ps": 4.0, "percent_of_heat": 0.7}, {"branch": 1, "at": "q = (0, 0, 1/13)", "equivalent_wavevectors": 2, "frequency_cm-1": 5, "speed_km_per_s": 1.5, "lifetime_ps": 45, "percent_of_heat": 0.7}], "heat_capacity_weighted_anharmonic_linewidth_percent_of_frequency": 6.5, "that_linewidth_without_four_phonon_scattering_percent": 4.3, "cubic_forces_at_classical_thermal_displacements_percent_of_harmonic": 30, "four_phonon_percent_of_heat_carrying_phonons_scattering": 21, "tunnelling_percent_of_conductivity": 14}, "ground_state": {"method": "r²SCAN+rVV10", "program": "dft", "energy_above_hull_meV_per_atom": 0, "magnetic_order": "antiferromagnetic"}, "notes_on_the_results": {"notes": ["The direction of the lowest principal value lies along b.", "The conductivity would be 27% higher without four-phonon scattering, and 3% lower in the relaxation-time approximation.", "Our own correction for the longest sound waves, which phono3py's mesh samples poorly, gives 5% of the conductivity.", "The grains' walls are taken to scatter every phonon. The conductivity in grains includes 0.14 W/(m K) of tunnelling, which was calculated again with the walls' scattering added to the modes' widths. The values by axis within one grain include tunnelling.", "Tunnelling isn't calculated again for the mean values without four-phonon scattering and with one isotope of each element, but is held at 0.14 W/(m K).", "By the fitted force constants, the lowest optical mode at Γ is 58 cm⁻¹, with 64% of its kinetic energy on Rb and 36% on S; and the lowest mode of the waves that double the cell, at the zone-boundary point q = (1, 0, 0) ≡ (0, 1, 0), is 18 cm⁻¹, with 35% of its kinetic energy on S, 35% on Rb and 30% on Fe. Under 40 cm⁻¹ the fit can be off by tens of cm⁻¹, and can hide a weak instability. A mode can be low because its atoms are heavy, so these shares needn't show which atom is held most loosely.", "At 600 K its phonons are strongly damped. Heat then also shifts their frequencies, which is left out, and can change the value by a third or more.", "A separate calculation of its harmonic spectrum, by frozen waves, found no imaginary mode at its own wavevectors."]}, "run_times": {"this_property": ["Drawing of randomly displaced supercells: 2 s on 4 vCPUs (AMD EPYC).", "r²SCAN+rVV10 single point, 182 runs (spin-polarised): from 7 s (24 atoms, 12 k-points) to 25 s (40 atoms, 12 k-points) on 16 vCPUs (AMD EPYC), summing to 44 min.", "PBEsol+U single point, 2 runs (8 atoms, spin-polarised): 12 s (48 k-points) and 28 s (192 k-points) on 4 vCPUs (AMD EPYC).", "PBEsol+U relaxation (8 atoms, 48 k-points, spin-polarised, 5 steps): 15 s on 4 vCPUs (AMD EPYC).", "PBEsol+U single point with band energies, 2 runs (8 atoms, 192 k-points, spin-polarised): 11 s (bands at 97 k-points) and 15 s (bands at 57 k-points) on 16 vCPUs (AMD EPYC).", "PBEsol+U single point with band energies (8 atoms, 192 k-points, bands at 34 k-points, spin-polarised): 32 s on 4 vCPUs (AMD EPYC).", "PBEsol+U DFPT permittivity and Born charges with their ground state (8 atoms, 80 k-points, further k-points of its own for the field's response, spin-polarised): 26 s on 16 vCPUs (AMD EPYC).", "phono3py and FourPhonon, phonon Boltzmann transport with three-phonon scattering and randomly sampled four-phonon processes, after a fit of force constants to given forces (8 atoms, 1,170 three-phonon q-points): 5.2 min on 16 vCPUs (Intel Xeon).", "Together these used 14 vCPU-hours."]}}